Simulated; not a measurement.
{"formula": "TlMnSbI6", "space_group": "P312", "property": "magnetic ground state among collinear orders", "method": {"name": "r²SCAN+U+rVV10 (U = 1.7 eV on Mn)", "program": "dft", "known_error": "On oxides and halides with a U in our tests, it told rightly whether a magnet has a net moment or is an antiferromagnet in 158 of 184, missed measured ordered moments by 0.3 μB on average, and gave an order to 10 of 11 that really have none. Its competing phases and elements may have used any of our builds. Put on one zero, their energies agreed within 0.13 meV per atom in nine of ten, but about one magnetic run in fifty ended in another state."}, "notes": ["The moments are spins alone, and a site's is that within a sphere whose radius is about 0.4 of its atom's shortest bond.", "The values with spin–orbit coupling rest on a further run, with no atom moved and the spins started along c. All the others leave it out.", "In our tests on five chlorides and bromides, the gap in r²SCAN with a U was up to 1.5 eV too narrow.", "With spin–orbit coupling a gap in r²SCAN+U+rVV10 is usually too narrow, so it needn't be nearer the real one than the gap without."], "caution": "Some of these results are doubtful; see the notes after them.", "values": {"magnetic_order": "antiferromagnetic", "kind_of_order_is_decided_in_this_method": true, "net_moment_μB_per_formula_unit": 0.0, "site_moments_μB": {"Mn": [4.62, -4.62]}, "with_spin_orbit": {"sizes_of_spin_moments_μB": {"Mn": 4.62}}, "without_it_on_the_same_k_points": {"sizes_of_spin_moments_μB": {"Mn": 4.62}}, "list_of_orders": [{"order": "the ground state's order (spins opposed in all of the Mn–Mn pairs at 7.40 Å and none at 7.60 Å)", "energy_meV_per_magnetic_atom": -0.9}, {"order": "spins opposed in all of the Mn–Mn pairs at 7.40 Å and 2/3 at 7.60 Å", "energy_meV_per_magnetic_atom": -0.8}, {"order": "spins opposed in none of the Mn–Mn pairs at 7.40 Å and 2/3 at 7.60 Å", "energy_meV_per_magnetic_atom": -0.7}, {"order": "parallel spins", "energy_meV_per_magnetic_atom": 0}]}, "structure": {"cell": {"a": 7.602, "c": 7.402}, "sites": [["Tl", "1a", 0, 0, 0], ["Mn", "1d", "1/3", "2/3", 0.5], ["Sb", "1f", "2/3", "1/3", 0.5], ["I", "6l", 0.0112, 0.3716, 0.7328]], "relaxed_in": "r²SCAN+U+rVV10 (U = 1.7 eV on Mn)", "starting_structure": "a calculated one from the Alexandria database"}, "ground_state": {"method": "r²SCAN+U+rVV10", "program": "dft", "energy_above_hull_meV_per_atom": 41}, "notes_on_the_results": {"notes": ["By their coarse meshes of k-points, the list's energies can be several meV off.", "Spins are opposed in all of the Mn–Mn pairs at 7.40 Å and in none at 7.60 Å. The spins form alternating (001) layers, 7.4 Å apart. With its spins parallel, the net moment is 5.00 μB per formula unit, which counts the spin outside the spheres too. The spins lie 7.4 Å or more apart and hardly couple, so they would be paramagnetic at all but the lowest temperatures.", "This is the lowest state found from four collinear starts. The list's distances and energies, per Mn, are from rougher runs with fewer k-points, on the structure relaxed from parallel spins. With the full k-points, and relaxed only where that promised a gain, this state lies 0.9 meV per Mn below parallel spins. Relaxing this order promised next to no gain, so its structure is the one to which the parallel start relaxed.", "The ground state's band edges weren't searched for again with spin–orbit coupling, so its gap with that may be too wide."]}}